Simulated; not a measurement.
{"formula": "HoCuS2", "space_group": "Pnma", "property": "relaxed structure and formation energy", "method": {"name": "r²SCAN", "program": "our DFT code", "known_error": "On compounds of trivalent lanthanides with 4f in the core in our tests, it missed measured volumes by 1.5% and five formation enthalpies by 0.1 eV per atom on average. Its competing phases and elements may have used any of our builds. Put on one zero, their energies agreed within 0.13 meV per atom in nine of ten, but about one magnetic run in fifty ended in another state."}, "notes": ["The hull is built from a list of measured and predicted phases of these elements, in the same method. Most of those were relaxed by a learned potential and then loosely by DFT, which in a few left the potential's cell as it was.", "A label such as S1 counts that element's sites, in the structure's order.", "Ho is calculated as trivalent, with its 4f electrons held in the core, so their moment and levels are left out. Its PAW file is pslibrary's, regenerated with an added f projector that was set by agreement with VASP.", "Holding 4f in the core leaves false steps in formation energy from one lanthanide to the next. The energy above the hull mostly cancels these steps. A frozen 4f shell overstates the lanthanides' contraction. In our r²SCAN tests against measured cells, insulators' volumes were typically 2% too large with Pr or Nd and 1 to 2% too small with Dy to Tm, against 0.5% too large with Y, La or Lu.", "r²SCAN puts Cu's and Ag's filled d levels too high, so such a compound's gap is typically 0.6 to 1.1 eV too narrow, and can close."], "structure": {"cell": {"a": 13.345, "b": 3.925, "c": 6.225}, "sites": [["Ho", "4c", 0.1341, 0.25, 0.0007], ["Cu", "4c", 0.4562, 0.25, 0.1228], ["S", "4c", 0.2964, 0.25, 0.258], ["S", "4c", 0.4605, 0.25, 0.7453]], "relaxed_in": "r²SCAN", "before_relaxation": {"source": "a calculated one from the Materials Project", "space_group": "P2_12_12_1", "cell": {"a": 3.946, "b": 6.248, "c": 13.418}, "sites": [["Ho", "4a", 0.2423, 0.2477, 0.3669], ["Cu", "4a", 0.233, 0.8712, 0.5493], ["S", "4a", 0.2413, 0.4959, 0.5381], ["S", "4a", 0.2429, 0.0159, 0.7063]]}}, "values": {"formation_energy_eV_per_atom": -1.61, "energy_above_hull_meV_per_atom": 0, "band_gap_eV": 1.88, "gap_is_direct": false, "least_direct_gap_eV": 1.96, "density_g_per_cm3": 5.96, "volume_Å3_per_atom": 20.38, "magnetic_order_without_4f_moments": "none", "dimensions_of_bonding": 3, "is_polar": false, "nearest_neighbours_Å": {"Cu–S": 2.29, "Ho–S": 2.64}, "neighbours": {"Ho": "6 S at 2.64 to 2.79 Å and 3 Cu (2 at 3.29 and 1 at 3.34 Å) [HoS₆ octahedron, angles 86 to 96°]", "Cu": "4 S (1 at 2.29, 1 at 2.35 and 2 at 2.40 Å), 2 Cu at 2.75 Å and 3 Ho (2 at 3.29 and 1 at 3.34 Å) [CuS₄ tetrahedron]", "S1": "1 Cu at 2.29 Å and 3 Ho (2 at 2.64 and 1 at 2.69 Å)", "S2": "3 Cu (1 at 2.35 and 2 at 2.40 Å) and 3 Ho (1 at 2.78 and 2 at 2.79 Å)"}, "shortest_distances_of_other_pairs_Å": {"Ho–Ho": 3.92}, "lowest_mixture_of_other_formulas": [{"formula": "HoCu3S3", "space_group": "R-3", "share_of_atoms": 0.583, "formation_energy_eV_per_atom": -1.02, "structure_is_from": "the Materials Project"}, {"formula": "Ho2S3", "space_group": "Ia-3", "share_of_atoms": 0.417, "formation_energy_eV_per_atom": -2.411, "structure_is_by_analogy": true}], "energy_above_that_mixture_meV_per_atom": -11}, "measured": ["Measured at an unlisted temperature: a = 13.368 Å, b = 3.966 Å and c = 6.267 Å (Zeitschrift für Naturforschung B 62, 15, 2007; COD 7221517). The relaxed volume is 1.9% smaller. In the measured cell, the relaxed fractional coordinates put every atom within 0.15 Å of its measured place.", "Measured: volume 20.76 Å³/atom (diffraction)."], "notes_on_the_results": {"notes": ["DFT reaches this structure both by itself and after a learned potential has taken the relaxation's first steps. No distortion of lower symmetry was looked for, except any that an order of spins or orbitals brings, so the crystal may be unstable against one.", "The crystal's relaxation began in space group P2_12_12_1 with 16 atoms in the primitive cell, and ended within 0.03 Å of the higher symmetry of space group Pnma.", "Through its 6 S, Ho shares edges with 4 Ho and 3 Cu, and corners with 4 Ho (Ho–S–Ho 128°) and 6 Cu. Through its 4 S, Cu shares edges with 3 Ho and 2 Cu, and corners with 6 Ho and 2 Cu (Cu–S–Cu 110°).", "The formation energy is relative to hcp Ho (taken without spin, though weak 5d moments would lower that metal by about 20 meV per atom in r²SCAN with 4f frozen), fcc Cu and orthorhombic S₈.", "Another structure of this formula, one built by analogy with a form of LuCuS₂, in space group P3m1, lies 1 meV per atom above the crystal, which counts as a tie, and its volume is about 2% smaller.", "The relaxed crystal is itself among the listed phases, one from the Materials Project, and the Materials Project or the COD lists a sample in its space group.", "No moments survive from a start with parallel spins.", "The band gap is indirect, from Γ to a point near k = (0, 0, 0.3). The least direct gap lies at Γ. Here k is in the reciprocal axes of the conventional cell."]}, "run_times": {"relaxation_and_ground_state": ["The learned potential PET-OMat, first guess at the structure, which DFT may not use (16 atoms): 9 s on 4 vCPUs (Intel Xeon).", "Our DFT code, r²SCAN single point, 3 runs (16 atoms): from 25 s (112 k-points) to 47 s (30 k-points, spin-polarised) on 4 vCPUs (AMD EPYC), summing to 1.7 min.", "Our DFT code, r²SCAN relaxation, 2 runs (16 atoms): 36 s (24 k-points, 5 steps) and 46 s (30 k-points, 7 steps) on 4 vCPUs (AMD EPYC).", "Our DFT code, r²SCAN single point with band energies (16 atoms, 30 k-points, bands at 57 k-points): 9 s on 16 vCPUs (AMD EPYC).", "Our DFT code, r²SCAN single point with band energies (16 atoms, 30 k-points, bands at 17 k-points): 16 s on 4 vCPUs (AMD EPYC).", "Together these used 16 vCPU-minutes."]}}